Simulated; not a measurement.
{"formula": "Y2NiZn5", "space_group": "Cmcm", "property": "Bader charges", "method": {"name": "r²SCAN, with Bader's analysis of the density", "program": "our DFT code", "known_error": "In our tests on over 100 crystals, our DFT code's and VASP's mean charges of an element differed by 0.01 e in the median, and by about 0.3 e at most, in perchlorates, where our DFT code's match a calculation with all the electrons."}, "notes": ["Sites are numbered by element in the order of the structure's list, and are given only where an element's atoms differ by 0.05 e or more.", "A Bader charge is not an oxidation state: in a salt it's usually smaller, and in an alloy it also counts how the atoms share the space.", "Our own script averages the atoms' charges, and gives any maximum of the density on a bond between two like atoms of a non-metal or metalloid to those atoms.", "Electrons between the atoms, as in an electride, count as an atom's unless the density has a maximum there."], "values": {"mean_charges_e": {"Y": 1.66, "Ni": -1.08, "Zn": -0.45}, "charges_of_unlike_sites_e": {"Y1": 1.7, "Y2": 1.62, "Zn1": -0.25, "Zn2": -0.44, "Zn3": -0.55}, "mean_basin_volumes_Å3": {"Y": 16.2, "Ni": 21.8, "Zn": 17.8}}, "structure": {"cell": {"a": 4.143, "b": 15.735, "c": 8.785}, "sites": [["Y", "4a", 0, 0, 0], ["Y", "4c", 0, 0.1884, 0.25], ["Ni", "4c", 0, 0.5551, 0.25], ["Zn", "4c", 0, 0.402, 0.25], ["Zn", "8f", 0, 0.1913, 0.6077], ["Zn", "8f", 0, 0.3549, 0.5229]], "relaxed_in": "r²SCAN", "starting_structure": "a calculated one from the Alexandria database"}, "ground_state": {"method": "r²SCAN", "program": "our DFT code", "energy_above_hull_meV_per_atom": 76, "magnetic_order": "none"}, "run_times": {"this_property": ["Our DFT code, r²SCAN single point with Bader charges (16 atoms, 400 k-points): 53 s on 16 vCPUs (Intel Xeon)."]}}